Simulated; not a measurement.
{"formula": "SrCaZnAs2", "space_group": "Cmc2_1", "property": "refractive index and optical absorption", "method": {"name": "r²SCAN+rVV10 by independent particles, moved to HSE06's gap, without excitons, local fields, phonons or spin–orbit coupling", "program": "dft", "known_error": "In our tests on 54 crystals with direct gaps over 1.2 eV, it missed the refractive index measured below the gap by 3% on average, while Abbe numbers were about a quarter too high, and absorption near the edge was often only half the measured."}, "notes": ["The onsets share the error of HSE06's gap. In our tests on 150 semiconductors to which it gave 1 to 4 eV, HSE06 missed the measured gap by 0.3 eV on average, and was up to about 1 eV too narrow in ionic ones."], "caution": "Some of these results are doubtful; see the notes after them.", "structure": {"cell": {"a": 4.261, "b": 16.57, "c": 6.993}, "sites": [["Sr", "4a", 0, 0.2024, 0], ["Ca", "4a", 0, 0.025, 0.3083], ["Zn", "4a", 0, 0.408, 0.1511], ["As", "4a", 0, 0.1641, 0.5573], ["As", "4a", 0, 0.44, 0.5195]], "relaxed_in": "r²SCAN+rVV10", "starting_structure": "a guess, made by putting other elements into another crystal's structure, and relaxing or resizing it with learned potentials"}, "values": {"refractive_index_at_long_wavelengths": 3.01, "electronic_permittivity": 9.05, "refractive_index_at_589_nm": 3.5, "refractive_index_at_589_nm_by_polarisation": {"along a": 3.56, "along b": 3.57, "along c": 3.39}, "birefringence_at_long_wavelengths": 0.024, "birefringence_at_589_nm": 0.178, "abbe_number": null, "onset_of_direct_absorption_at_1_per_μm_eV": 1.52, "onset_above_band_gap_eV": 0.2, "onset_of_direct_absorption_at_10_per_μm_eV": 2.55, "direct_absorption_at_589_nm_per_μm": 3.6, "efficiency_of_an_ideal_solar_cell_0.5_μm_thick_by_direct_absorption_percent": 26.0}, "ground_state": {"method": "r²SCAN+rVV10", "program": "dft", "energy_above_hull_meV_per_atom": 0, "magnetic_order": "none"}, "notes_on_the_results": {"notes": ["Every transition is moved up by 0.30 eV, which makes the least direct gap 1.46 eV, as in HSE06. The band gap in HSE06 is 1.32 eV, and without phonons nothing is absorbed between the two.", "The transition across r²SCAN+rVV10's least direct gap, at Γ, is allowed: its Kane energy 2|p|²/m is 3.25 eV, as a mean over polarisations (1.9 along a, 0.00 along b and 7.9 along c). That is summed over the 2 transitions within about 0.03 eV of the lowest.", "Some polarisation reaches 1 per μm at 1.48 eV, and at 1.98 eV all of them do, a spread of 0.51 eV. By axis, it is first reached at 1.98 eV along a, 1.64 eV along b and 1.48 eV along c.", "Up to 8 eV, the mean ε₂, smoothed, has a peak of 16 at 3.4 eV.", "Light of 589 nm lies above the direct gap, so the index there is the real part of a complex one, which we haven't tested and which can change fast with the wavelength. The mean index rises by 0.4681 from 656 to 486 nm, for an Abbe number of 5.4, which doesn't count, since the crystal absorbs at or near those wavelengths.", "Sunlight (AM1.5G) offers 35.4 mA/cm² above the band gap of 1.32 eV, of which a film 500 nm thick on a mirror, with no reflection at its front, absorbs 27.7 by direct transitions. With only the radiative loss of a perfect absorber with that gap, a film's efficiency would be 26.0%.", "Spin–orbit coupling, which is left out, narrows the band gap by 0.09 eV, and may move the onsets by as much.", "The remaining notes are on the crystal's structure and ground state.", "At its size, the gap in r²SCAN+rVV10 is typically 20 to 40% too narrow, by our tests, and can be under half the real one."]}, "run_times": {"this_property": ["HSE06 single point with band energies (10 atoms, 80 k-points, bands at 2 k-points): 47 s on 16 vCPUs (AMD EPYC).", "r²SCAN+rVV10 single point with independent-particle optics, 2 runs (10 atoms, 80 k-points): 33 s (1 k-point for the optics, 36 empty bands) and 6.3 min (66 empty bands) on 4 vCPUs (AMD EPYC).", "Together these used 40 vCPU-minutes."]}}